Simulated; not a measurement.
{"formula": "InAl2Sb3", "space_group": "Cc", "property": "core-level shift in X-ray photoemission", "of": {"line": "In 3d", "reference": "indium, in space group 139"}, "method": {"name": "r²SCAN without spin–orbit coupling, with a core electron taken out of one atom in a supercell of 36 atoms, and the valence electrons relaxed (ΔSCF). Our own script subtracts the reference crystal's result", "program": "VASP 6.6.1, with our DFT code and pydefect 0.10.1 for a charged supercell's images", "known_error": "In our tests on 31 lines of mostly covalent crystals with a gap and no oxygen or halogen, it missed the measured shifts by 0.3 eV on average, usually too high, and by about 0.9 in diamond, AlN and ZnS, while in ionic oxides most shifts were about 1 eV too high."}, "notes": ["The hole leaves the supercell charged. The screening part includes a correction of +0.17 eV for its periodic images, with the electrons' permittivity of 11.2 to 11.4 that our DFT code gives in r²SCAN.", "Counted from the valence band's top, as the known error's measurements of such crystals are too, a shift tells as much of that top as of the atom's charge. Counted from the Fermi level, as most spectra are, the line would lie higher by up to that top's real distance from the conduction band. The top is r²SCAN's, whose error differs between kinds of state, so a small shift between two crystals with unlike tops may be the functional's.", "If the valence band's top is mainly of the p states of Sb, spin–orbit coupling would raise it, and the shift with it, by tenths of an eV.", "A positive shift is a higher binding energy than the reference's. The initial-state part is from the level's depth in the ground state, and the screening part is positive where the hole is screened less well than in the reference. Satellites, vibrations and surfaces are left out.", "The level's depth is from the crystal's own cell, and the screening part from two runs of the supercell with the same settings, with the hole and without. There the hole's atom is a species of its own, and the others may have softer PAW files.", "The reference was calculated at its measured structure.", "The remaining notes are on the crystal's structure and ground state.", "The gap in r²SCAN+rVV10 is typically 20 to 30% too narrow, by our tests.", "With spin–orbit coupling a gap in r²SCAN+rVV10 is usually too narrow, so it needn't be nearer the real one than the gap without."], "values": {"binding_energy_from_the_valence_band_top_eV": 444.01, "binding_energy_shift_eV": 0.11, "initial_state_part_eV": -0.34, "screening_part_eV": 0.44, "counted_from": "the valence band's top", "reference_counted_from": "the Fermi level"}, "structure": {"cell": {"a": 7.675, "b": 13.308, "c": 7.675, "beta": 109.31}, "sites": [["In", "4a", 0, 0.0856, 0], ["Al", "4a", 0.0003, 0.253, 0.5006], ["Al", "4a", 0.0006, 0.4171, 1.0001], ["Sb", "4a", 0.1111, 0.4177, 0.3686], ["Sb", "4a", 0.1311, 0.2583, 0.8701], ["Sb", "4a", 0.1344, 0.0909, 0.3869]], "relaxed_in": "r²SCAN+rVV10", "starting_structure": "a calculated one from the Alexandria database"}, "ground_state": {"method": "r²SCAN+rVV10", "program": "our DFT code", "energy_above_hull_meV_per_atom": 1, "magnetic_order": "none"}, "run_times": {"this_property": ["Our DFT code, r²SCAN DFPT permittivity and Born charges with their ground state (12 atoms, 60 k-points, 8×8×8 k-mesh for the density and further k-points of its own for the field's response): 4.1 min on 16 vCPUs (AMD EPYC).", "pydefect, image-charge correction: 2 s on 4 vCPUs (Intel Xeon).", "Its runs, timed or not, include those on its reference."]}}